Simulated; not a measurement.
{"formula": "CuAlP2Se6", "space_group": "R3", "property": "quasiparticle band gap", "method": {"name": "G₀W₀ from r²SCAN with the DFT code's correction for the incomplete basis, without phonons or spin–orbit coupling, but for the values that name the coupling", "program": "The DFT code, with the basis correction from", "known_error": "In our tests on 40 compounds of Cu, G₀W₀ from r²SCAN with the basis correction and the self-energy's diagonal alone missed 26 measured band gaps by 0.3 eV on average (by 14% in the median) and by 0.8 at worst, and was too wide in 6 and too narrow in 20. It lay from 0.19 eV below to 0.78 eV above the 14 measured optical gaps, which excitons can lower, and differed from them by 7% in the median. Spin–orbit coupling was included in those tests."}, "notes": ["For the gap with spin–orbit coupling, each band edge is moved as the coupling moves it in r²SCAN.", "Coordinates of k are in the reciprocal axes of the conventional cell."], "caution": "Some of these results are doubtful; see the notes after them.", "values": {"band_gap_eV": 2.45, "gap_type": "indirect, but nearly direct", "valence_top_at": "near k = (0.31, 0.34, 0.7)", "conduction_bottom_at": "Γ", "least_direct_gap_eV": 2.49, "least_direct_gap_at": "Γ", "numerical_error_eV": 0.25, "quasiparticle_weight_at_valence_top": 0.74, "quasiparticle_weight_at_conduction_bottom": 0.78, "gap_between_the_same_states_in_r²SCAN_eV": 1.67, "gap_between_the_same_states_with_bare_exchange_eV": 8.9, "band_gap_with_spin_orbit_eV": 2.42, "valence_top_with_spin_orbit_at": "near k = (0, 0, 0.75)", "least_direct_gap_with_spin_orbit_eV": 2.45}, "structure": {"cell": {"a": 6.299, "c": 20.07}, "sites": [["Cu", "3a", 0, 0, 0], ["Al", "3a", 0, 0, 0.4033], ["P", "3a", 0, 0, 0.6747], ["P", "3a", 0, 0, 0.7848], ["Se", "9b", 0.0105, 0.3477, 0.1454], ["Se", "9b", 0.0252, 0.6497, 0.9774]], "relaxed_in": "r²SCAN+rVV10", "starting_structure": "a calculated one from the Materials Project"}, "ground_state": {"method": "r²SCAN+rVV10", "program": "dft", "energy_above_hull_meV_per_atom": 0, "band_gap_eV": 1.66, "magnetic_order": "none"}, "notes_on_the_results": {"notes": ["G₀W₀ starts from r²SCAN without rVV10, whose gap on this structure is 1.67 eV.", "Other k-points, in another valley or along a flat band, lie so near an edge in energy that whether the gap is direct is too close to tell. Taken at face value, the valence band is 0.02 eV lower at a point near k = (0, 0, 0.6) than at a point near k = (0.31, 0.34, 0.7).", "On 32 k-points, with the screening and the empty bands cut off at 100 eV, G₀W₀'s gap is an unconverged 2.35 eV between the final edge states. Extrapolating the mesh, from 16 and 32 points, changes that by +0.02 eV. The DFT code's own correction for the incomplete basis, taken from two further runs on that finer mesh, one without it and one with it and with the program's own choice of bands and screening cutoff, changes it by +0.09 eV. An edge lies between the mesh's points, where the correction is interpolated. The numerical error is about ±0.25 eV, mostly from the basis. The basis's share of that error isn't measured for this crystal, but is taken as 40% of the correction, and at least 0.25 eV.", "The compact d levels of Cu converge very slowly with the basis in GW, so where they form a band edge, the gap rests on the DFT code's correction for that basis, and may be off by a few tenths of an eV.", "As is usual, this G₀W₀ takes only the self-energy's diagonal, and linearises the quasiparticle equation. The weights Z are from the runs without the basis correction.", "The DFT code gives the quasiparticle levels and their correction for the basis, and our own scripts extrapolate them in k-points and interpolate them onto a denser mesh of k-points.", "The remaining notes are on the crystal's structure and ground state.", "The crystal's relaxation moved far from the starting structure."]}, "run_times": {"this_property": ["G₀W₀@r²SCAN quasiparticle energies with their ground state (10 atoms, 16 k-points, 586 bands, 100 eV screening cutoff): 23 s on 4 vCPUs (AMD EPYC).", "G₀W₀@r²SCAN quasiparticle energies with their ground state (10 atoms, 32 k-points, 586 bands, 100 eV screening cutoff): 20 s on 16 vCPUs (AMD EPYC).", "r²SCAN+rVV10 single point with band energies, 2 runs (10 atoms, 50 k-points): 9 s (bands at 4 k-points) and 11 s (bands at 1 k-point) on 4 vCPUs (AMD EPYC).", "G₀W₀@r²SCAN quasiparticle energies without the basis correction, with their ground state (10 atoms, 32 k-points, 586 bands, 100 eV screening cutoff): 65 s on 4 vCPUs (Intel Xeon).", "G₀W₀@r²SCAN quasiparticle energies with the basis correction, with their ground state (10 atoms, 32 k-points, 367 bands, 100 eV screening cutoff): 49 s on 4 vCPUs (Intel Xeon).", "r²SCAN single point, 2 runs (10 atoms): 11 s (50 k-points) and 23 s (196 k-points) on 4 vCPUs (AMD EPYC).", "r²SCAN single point with band energies, 3 runs (10 atoms, 50 k-points): from 14 s (bands at 25 k-points) to 20 s (bands at 64 k-points) on 4 vCPUs (AMD EPYC), summing to 49 s.", "r²SCAN+SOC single point with band energies (10 atoms, 50 k-points, with a search for the band edges over many further k-points): 15 s on 16 vCPUs (AMD EPYC).", "r²SCAN single point with band energies (10 atoms, 50 k-points, bands at 1 k-point): 8 s on 4 vCPUs (AMD EPYC).", "Together these used 26 vCPU-minutes."]}}